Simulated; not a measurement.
{"formula": "YCu4Al8", "space_group": "I4/mmm", "property": "vacancy", "of": {"defect": "Al vacancy", "site": ["Al", "8j", 0.2806, 0.5, 0], "charge": 0}, "method": {"name": "r²SCAN supercell, relaxed in a fixed cell", "program": "dft", "known_error": "In 25 pure metals the vacancy's energy was 0.3 eV from the measured one on average and up to 1.1 eV off; no alloy or metallic compound was checked, and of magnetic compounds only two oxides, whose O vacancies were 0.3 and 0.9 eV too high."}, "notes": ["It is in a supercell of 52 atoms that repeats every 10.1 Å.", "In the compound the chemical potential of Al is at most its element's, and wherever it is lower, the vacancy costs less by as much.", "An element's sites are numbered in the order in which the structure lists them."], "values": {"formation_energy_with_its_atom_put_in_its_element_eV": 0.61, "the_same_with_no_atom_moved_eV": 0.85, "element_as": "fcc Al (space group Fm-3m)", "change_of_net_moment_muB": 0.0}, "structure": {"cell": {"a": 8.743, "c": 5.094}, "sites": [["Y", "2a", 0, 0, 0], ["Cu", "8f", 0.25, 0.25, 0.25], ["Al", "8i", 0.3484, 0, 0], ["Al", "8j", 0.2806, 0.5, 0]], "relaxed_in": "r²SCAN", "starting_structure": "a calculated one from the Materials Project"}, "ground_state": {"method": "r²SCAN", "program": "dft", "energy_above_hull_meV_per_atom": 0, "magnetic_order": "none"}, "notes_on_the_results": {"notes": ["Of the sites that DFT relaxed, the cheapest is Al2. The energy with no atom moved is rough, since it adds the gain by relaxing as found on the relaxation's coarser k-points.", "Relaxing moves the nearest atoms: 4 Cu by 0.02 Å outwards; 6 Al by 0.15 Å inwards on average.", "The final run's finer k-points raised the vacancy's energy by 0.19 eV, which is included. A learned potential (PET-OMat) gave DFT its first guesses, and found no other low minimum by pushing the atoms around this vacancy. Also relaxed: Al1, 0.15 eV higher (its largest move is Al's 0.12 Å). That comparison is only on the relaxation's coarser k-points."]}, "run_times": {"this_property": ["The learned potential PET-OMat, relaxations of a supercell with a vacancy (51 atoms, 2 defect positions): 45 s on 16 vCPUs (AMD EPYC).", "r²SCAN relaxation in a fixed cell, 3 runs (3×3×3 k-mesh, 4 steps): from 23 s (51 atoms) to 33 s (52 atoms) on 16 vCPUs (AMD EPYC), summing to 80 s.", "r²SCAN single point, 8 runs: from 8 s (13 atoms, 768 k-points) to 91 s (51 atoms, 192 k-points) on 16 vCPUs (AMD EPYC), summing to 4.6 min.", "r²SCAN single point (13 atoms, 108 k-points): 8 s on 4 vCPUs (AMD EPYC).", "Together these used 1.8 vCPU-hours.", "Its runs, timed or not, include those on the perfect crystal, but not any shared ones behind its element's energy."]}}